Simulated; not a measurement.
{"formula": "Fe3O2F4", "space_group": "C2/m", "property": "refractive index and optical absorption", "method": {"name": "r²SCAN+U by independent particles, moved to HSE06's gap, without excitons, local fields, phonons or spin–orbit coupling", "program": "dft", "known_error": "We have no test on magnets, and in our tests on 54 other crystals with direct gaps over 1.2 eV, it missed the refractive index measured below the gap by 3% on average."}, "notes": ["In a magnet one shift for all transitions is crude, and those within an ion's own shell, which colour many such crystals, are missing.", "The onsets share the error of HSE06's gap. In our tests on 44 magnetic insulators of 3d metals, HSE06 missed the measured gap, mostly an edge of absorption, by 0.7 eV on average, and was usually too wide.", "Coordinates of k are in the reciprocal axes of the conventional cell.", "The remaining notes are on the crystal's structure and ground state.", "In our tests on five chlorides and bromides, the gap in r²SCAN with a U was up to 1.5 eV too narrow. We have tested no fluoride, whose gap may be several eV too narrow.", "r²SCAN+U can choose the wrong magnetic order, or give one to a crystal that really has none."], "caution": "Some of these results are doubtful; see the notes after them.", "structure": {"cell": {"a": 6.453, "b": 6.912, "c": 9.169, "beta": 90.58}, "sites": [["Fe", "2a", 0, 0, 0], ["Fe", "2d", 0, 0.5, 0.5], ["Fe", "4i", 0.0143, 0, 0.6558], ["Fe", "4i", 0.4687, 0, 0.8337], ["O", "4i", 0.175, 0, 0.832], ["O", "4i", 0.2043, 0, 0.496], ["F", "4g", 0, 0.2898, 0], ["F", "4i", 0.2161, 0, 0.1671], ["F", "8j", 0.0038, 0.2966, 0.3405]], "relaxed_in": "r²SCAN+U (U = 2.5 eV on Fe)", "starting_structure": "a calculated one from the Materials Project"}, "values": {"refractive_index_at_long_wavelengths": 1.97, "electronic_permittivity": 3.88, "refractive_index_at_589_nm": 2.0, "refractive_index_at_589_nm_by_polarisation": {"along b": 1.8, "nearly perpendicular to the ab plane": 2.02, "at 5° from a": 2.16}, "birefringence_at_long_wavelengths": 0.389, "birefringence_at_589_nm": 0.363, "abbe_number": null, "onset_of_direct_absorption_at_1_per_μm_eV": 1.39, "onset_above_band_gap_eV": 0.02, "onset_of_direct_absorption_at_10_per_μm_eV": 1.39, "direct_absorption_at_589_nm_per_μm": 0.19, "efficiency_of_an_ideal_solar_cell_0.5_μm_thick_by_direct_absorption_percent": 11.6}, "ground_state": {"method": "r²SCAN+U", "program": "dft", "energy_above_hull_meV_per_atom": 40, "magnetic_order": "ferrimagnetic"}, "notes_on_the_results": {"notes": ["Every transition is moved up by 0.54 eV, which makes the least direct gap 1.39 eV, as in HSE06. That is also its band gap, to within 0.02 eV.", "The transition across r²SCAN+U's least direct gap, at the zone-boundary point k = (0.5, 0.5, 0), is weak: its Kane energy 2|p|²/m is 0.05 eV, as a mean over polarisations. No transition at that point up to 3.0 eV higher has a mean Kane energy of 1 eV. But absorption is strong just above that gap, so the transition across the least direct gap doesn't describe the edge.", "Some polarisation reaches 1 per μm at 1.39 eV, but from 1.86 to 2.82 eV none does, and only at 2.88 eV do they all. The first polarisation lies along c and the last along b, 90° apart. In between, the strongest absorption falls back to 0.00 per μm, at 2.54 eV.", "Up to 8 eV, the mean ε₂, smoothed by 0.1 eV, has peaks of 3.4 at 4.1 eV, 2.9 at 4.7 eV and 2.7 at 6.6 eV.", "Light of 589 nm lies above the direct gap, so the index there is the real part of a complex one, which we haven't tested and which can change fast with the wavelength. The mean index rises by 0.2342 from 656 to 486 nm, for an Abbe number of 4.3, which doesn't count, since the crystal absorbs at or near those wavelengths.", "Sunlight (AM1.5G) offers 34.0 mA/cm² above the band gap of 1.37 eV, of which a film 500 nm thick on a mirror, with no reflection at its front, absorbs 12.0. With only the radiative loss of a perfect absorber with that gap, a film's efficiency would be 11.6%.", "A weaker band lies below the main absorption, and the onset at 1 per μm may be either's."]}, "run_times": {"this_property": ["HSE06 single point with band energies (18 atoms, 45 k-points, bands at 5 k-points, spin-polarised): 57 s on 16 vCPUs (AMD EPYC).", "r²SCAN+U single point with independent-particle optics (18 atoms, 192 k-points, 48-point k-mesh for the optics, 167 bands, k·p interpolation between the k-points, spin-polarised): 50 s on 16 vCPUs (AMD EPYC).", "r²SCAN+U single point with independent-particle optics (18 atoms, 192 k-points, 1 k-point for the optics, 53 empty bands, spin-polarised): 46 s on 16 vCPUs (AMD EPYC).", "Together these used 41 vCPU-minutes."]}}